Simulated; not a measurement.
{"formula": "MoBr3", "space_group": "P6_3/mcm", "property": "a structure, formation energy and energy above competing phases from up to four learned potentials", "method": {"name": "a look by learned potentials, starting from the crystal as relaxed in r²SCAN+U+rVV10 (U = 2.7 eV on Mo)", "program": "UPET 0.3.1; MACE 0.3.16; ASE 3.30", "run_in": "the learned potential PET-OMATPES", "as_run": ["Learned potentials relaxed the crystal again, with its symmetry kept, so the structure and all values here come from their relaxations and not from DFT's. They give no moments and no gap. This is PET-OMATPES's structure."], "in_general": "Up to four learned potentials, and not DFT, relax the crystal, its elements and its likeliest competing phases: PET-MAD 1.6 and PET-OMATPES, which learned r²SCAN, and PET-OMat and MACE-MPA-0, which learned PBE. The first that suits it gives the values. None has dispersion or tells magnetic orders apart. For nine in ten dense, nonmagnetic crystals, volume was within 1% of r²SCAN's, and energy above competing phases within 25 meV per atom. ASE relaxes each structure, and our own scripts compare their energies. A gas is taken as a solid, with a fixed correction to r²SCAN's gas in the potentials that learned that functional."}, "notes": ["potential | learned from | space group | volume (Å³ per atom) | formation energy (eV per atom) | height above the lowest mixture (meV per atom) | height above the formula's lowest other listed structure (meV per atom)", "Fixed settings of the potentials' relaxations of a crystal and its competing phases, unless a run says otherwise: BFGS moves the atoms and the cell together, in steps of up to 0.15 Å, until the forces are under 0.003 eV/Å or ten energies in a row lie within 0.04 meV per atom. It stops after 300 steps, or fewer in a cell of over 20 atoms, and has then settled only if its energy moved by under 2 meV per atom in the last fifth of those steps."], "caution": "Some of these results are doubtful; see the notes after them.", "values": {"volume_in_a_learned_potential_at_its_own_relaxed_structure_in_Å³_per_atom": 31.14, "formation_energy_in_a_learned_potential_at_its_own_relaxed_structures_in_eV_per_atom": -0.757, "energy_above_competing_phases_in_a_learned_potential_at_its_own_relaxed_structures_in_meV_per_atom": 15}, "structure": {"cell": {"a": 6.558, "c": 6.422}, "sites": [["Mo", "2b", 0, 0, 0], ["Br", "6g", 0.3158, 0, 0.25]], "relaxed_in": "r²SCAN+U+rVV10 (U = 2.7 eV on Mo)", "starting_structure": "a measured one from the Crystallography Open Database"}, "notes_on_the_results": {"notes": ["Learned potentials relaxed the crystal again, with its symmetry kept, so the structure and all values here come from their relaxations and not from DFT's. They give no moments and no gap. This is PET-OMATPES's structure.", "Relaxed MoBr₃: space group P6_3/mcm, 8 atoms in the primitive cell, 31.14 Å³ per atom, 4.48 g/cm³", "{\"group\": \"P6_3/mcm\", \"cell\": {\"a\": 6.93, \"c\": 5.989}, \"sites\": [[\"Mo\", \"2b\", 0, 0, 0], [\"Br\", \"6g\", 0.3043, 0, 0.25]]}", "Neighbours: Mo has 6 Br at 2.59 Å and 2 Mo at 2.99 Å [MoBr₆ octahedron]. Br has 2 Mo at 2.59 Å (71° apart).", "The strongest bonds, judged by their lengths, form chains, and the shortest contact between those is Br–Br at 4.04 Å.", "PET-OMATPES | r²SCAN | P6_3/mcm | 31.14 | −0.757 | −25 | 15", "PET-OMat | PBE | P6_3/mcm | 35.65 | −0.580 | 24 | 8", "MACE-MPA-0 | PBE | P6_3/mcm | 32.25 | −0.566 | 25 | 0", "Each potential's energies are on its own scale. It relaxed the elements too, and the listed phases that were likeliest to compete: 5 compounds of other formulas and 3 other structures of this formula. In PET-OMATPES the energy above these competing phases is 15 meV per atom, which is the height above the lowest other listed structure.", "PET-MAD is left out, since it learned from calculations without spin. Given the above, the following numbers count as no result, and can be far off. PET-MAD gave a volume of 29.36 Å³ per atom, a formation energy of −0.482 eV per atom, a height of 204 meV per atom above the lowest mixture and a height of 144 meV per atom above the formula's lowest other listed structure.", "In PET-OMATPES, the lowest mixture is 62% MoBr₄ (structure by analogy, space group P2/c) and 38% MoBr₂ (from the Materials Project, space group Cmce), by atoms. In PET-OMat, MACE-MPA-0 and PET-MAD, it is 62% MoBr₄ (structure by analogy, space group C2/m) and 38% MoBr₂ (from the Materials Project, space group Cmce), by atoms. In PET-OMATPES and PET-OMat, the formula's lowest other listed structure is MoBr₃ (from the Materials Project, space group Pmmn). In MACE-MPA-0, it is MoBr₃ (from the Materials Project, space group P6_3/mcm, relaxed from Pmmn). In PET-MAD, it is MoBr₃ (structure by analogy, space group C2/m).", "PET-OMATPES learned plain r²SCAN, with no Hubbard U and no fitted references, so its energies aren't on the scale of a ground state in r²SCAN+U+rVV10. This crystal's bonds form no network in three dimensions. If its parts are held together only weakly, the volume can be far off, since the energy then changes little with the gaps between them and no potential has dispersion.", "Relaxing the crystal took 22 steps in PET-OMATPES (from PET-MAD's result), 20 steps in PET-OMat and 18 steps in MACE-MPA-0."], "on_the_method": {"caveats": ["PET-OMATPES learned plain r²SCAN, with no Hubbard U and no fitted references, so its energies aren't on the scale of a ground state in r²SCAN+U+rVV10. This crystal's bonds form no network in three dimensions. If its parts are held together only weakly, the volume can be far off, since the energy then changes little with the gaps between them and no potential has dispersion."]}}, "run_times": {"this_calculation": ["The learned potentials MACE-MPA-0, PET-MAD, PET-OMat and PET-OMATPES, relaxation in each, 13 runs: from 22 s (16 atoms) to 47 s (30 atoms) on 4 vCPUs, summing to 6.6 min."]}}